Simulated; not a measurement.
{"formula": "Y2FeAgC", "space_group": "P4/mmm", "property": "optical response and colour of a metal", "method": {"name": "r²SCAN", "program": "dft", "known_error": "In our tests on 21 metals, its reflectance near 633 nm missed the measured one by 4 percentage points in the median, but by 19 to 28 in copper, TiN and AuAl₂, and in an earlier test by 38 in VN."}, "notes": ["The spectrum is that of independent particles, without local fields or spin–orbit coupling. The free electrons' damping isn't calculated, but taken as 0.1 eV. The transitions between bands are smeared by 0.1 eV, and their lifetimes, which would smooth peaks and dips, are left out.", "A reflectance is a flat surface's at normal incidence, and the colour is that of its mirror reflection in daylight. They and ε are means over polarisations. The film is free-standing and has that mean ε, and the sunlight is AM1.5G. The sphere is far smaller than the wavelength, and a value for a range is a mean over photon energy.", "r²SCAN puts the filled d bands of Ag too high, so any transitions from them begin too low, in a true metal by some tenths of an eV. These are the figures of the magnetic order that is given, and can change much with that order. The plasma energy and colour can be far off if the moments are false.", "The lowest plasmon is taken as the first energy at which ε₁ rises through zero with an ε₂ under 2, or under 5 if that zero is sharp. The strongest peak of energy loss can lie far higher. Over 8 eV ε₁ often grazes zero, so the plasmon can be many eV wide, and another zero could have counted. Its energy hasn't been tested against measurement.", "The remaining notes are on the crystal's structure and ground state.", "r²SCAN can give a metal moments that are too large, or that the real one lacks, and can choose the wrong order."], "structure": {"cell": {"a": 5.007, "c": 3.743}, "sites": [["Y", "2e", 0, 0.5, 0.5], ["Fe", "1a", 0, 0, 0], ["Ag", "1c", 0.5, 0.5, 0], ["C", "1b", 0, 0, 0.5]], "relaxed_in": "r²SCAN", "starting_structure": "a calculated one from the Open Quantum Materials Database"}, "values": {"unscreened_plasma_energy_of_free_electrons_eV": 2.85, "polarisation_of_plasmon_and_onset": "none, as they are those of the mean ε", "lowest_plasmon_eV": 13.63, "interband_onset_eV": null, "reflectance_percent": {"450 nm": 44, "550 nm": 45, "633 nm": 44, "650 nm": 43}, "permittivity_at_633_nm": {"ε1": 4.6, "ε2": 15}, "interband_ε2": {"0.5 eV": 50, "0.75 eV": 29, "1 eV": 21, "1.25 eV": 13, "1.5 eV": 10, "2 eV": 15, "3 eV": 10, "5 eV": 4.6}, "colour_CIELAB": {"L*": 73, "a*": -2, "b*": 1, "C*": 3}, "sunlight_absorbed_by_an_opaque_piece_percent": 50, "daylight_through_a_10_nm_film_percent": 30, "width_of_hyperbolic_range_eV": 0.0, "absorption_of_a_small_sphere_in_water_um2_per_um3": {"400 to 700 nm": 18, "700 to 1350 nm": 9.2}, "mean_interband_ε2_from_800_to_2500_nm": 22}, "ground_state": {"method": "r²SCAN", "program": "dft", "energy_above_hull_meV_per_atom": 0, "magnetic_order": "antiferromagnetic"}, "notes_on_the_results": {"notes": ["The free electrons' plasma energy is 2.85 eV (2.8 across c and 2.9 along c). The mean ε₁ first rises through zero at 1.38 eV, but with an ε₂ of 10 that is too damped to count as a plasmon. The lowest zero that is sharp, or has little loss, is the plasmon at 13.63 eV.", "Up to 8 eV, the mean ε₂ of the transitions between bands has a local peak of 15 at 2.3 eV. It is already over 1 at 0.3 eV, the lowest energy that is looked at, so no onset is given. A clear window, in which it stays under 1 just above the plasmon, is looked for only where the plasmon lies under 5 eV.", "At 633 nm, by axis, ε is 5.2 + 12i across c and 3.3 + 20i along c. Depending on the polarisation, it reflects 40% across c and 51% along c, a contrast of 11 points.", "Between 0.5 and 5 eV, a small sphere of it in water absorbs with its most prominent peak at 1.40 eV, where its cross-section for each volume is 13 μm² per μm³ and ε is −2.0 + 9.2i for the polarisation that absorbs most. By 5 eV that cross-section has risen further, to 70. The sphere's plasmon needs ε₁ near −3.5 and a small ε₂.", "From 2.45 eV to 3.90 eV, ε₁ is negative for one polarisation and positive for another, and that is the widest of several such stretches. But to count as hyperbolic it has to be larger in size than ε₂ in both, and no such range is 0.05 eV wide. Within that stretch it comes nearest at 2.84 eV, where ε is 1.7 + 9.5i across c and −4.6 + 14i along c."]}, "run_times": {"this_property": ["r²SCAN single point with independent-particle optics (10 atoms, 490 k-points, 245-point k-mesh for the optics, 148 bands, k·p interpolation between the k-points, spin-polarised): 51 s on 16 vCPUs (AMD EPYC)."]}}